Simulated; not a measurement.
{"formula": "Mg3MnPt4", "space_group": "Pmma", "property": "altermagnetism and spin splitting", "method": {"name": "r²SCAN", "program": "dft", "known_error": "Its classing of a given order agreed with a second analysis for all 137 antiferromagnets in our tests, so it is as sure as the calculated order and structure."}, "notes": ["In the calculated order, spins are opposed in all of the Mn–Mn pairs at 4.55 Å and in none at 5.93 Å. The real crystal's pattern can be another.", "The values leave out spin–orbit coupling.", "The remaining notes are on the crystal's structure and ground state.", "r²SCAN can give a metal moments that are too large, or that the real one lacks, and can choose the wrong order."], "structure": {"cell": {"a": 9.084, "b": 5.93, "c": 4.556}, "sites": [["Mg", "2a", 0, 0, 0], ["Mg", "2e", 0.25, 0, 0.4658], ["Mg", "2f", 0.25, 0.5, 0.463], ["Mn", "2b", 0, 0.5, 0], ["Pt", "4h", 0, 0.2535, 0.5], ["Pt", "4k", 0.25, 0.2536, 0.9615]], "relaxed_in": "r²SCAN", "starting_structure": "a calculated one from the Alexandria database"}, "values": {"is_altermagnet": false, "largest_spin_moment_within_a_sphere_μB": 4.09, "best_other_order_less_best_altermagnet_meV_per_magnetic_atom": -34}, "ground_state": {"method": "r²SCAN", "program": "dft", "energy_above_hull_meV_per_atom": 40, "magnetic_order": "antiferromagnetic"}, "notes_on_the_results": {"notes": ["It isn't an altermagnet, since a translation takes one spin's atoms to the other's, which makes the two spins' bands the same at every k-point. Of the orders that were searched, the best altermagnet lies 34 meV per Mn higher. That compares the best order of each sort on the structure and k-points of the search's rougher runs, and so leaves out what each gains by relaxing."]}}